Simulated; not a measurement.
{"what": "Modifying a surface, as before an etch: added HF, on bare Si(111), with adatoms and rest atoms (2×2)", "coverage": "12 HF molecules in the cell, which is 7.8 per nm², or 1 for each (1×1) cell of the unreconstructed face", "series": "The coverage changes, through 1, 3, 6, 9 and 12 in the cell.", "method": "Plane-wave PAW DFT in our DFT code, with a smooth cutoff centred on 570 eV, a Γ-centred 3×3 mesh, a dipole correction, and Gaussian smearing of 0.02 eV, extrapolated to zero. Slabs and gases were relaxed in r²SCAN+rVV10. RPBE, rev-vdW-DF2 and HSE06 are single points on the r²SCAN+rVV10 structures and lattice, and of those only rev-vdW-DF2 has dispersion. The cell keeps the untreated lattice, so a modified layer can be strained. Energies have no zero-point, thermal or spin–orbit terms, and none is a barrier. Each slab's energy had a search for lower electronic states, spin-polarised ones included (a lighter one in HSE06). Each gas is the lowest of a few shapes, in each functional's own lowest spin, which needn't be the measured ground state.", "starting_surface": "H₁₂Si₇₅, over 153.5 Å². The slab was cut from the bulk crystal, with 3 bilayers, adatoms on T4 sites and an H-capped back. The lowest bilayer and its H are held. The (2×2) pattern is a model of the real face's larger 7×7 reconstruction.", "search": "Basin hopping with short anneals, on the learned potentials PET-MAD-XS and PET-MAD-S (1.6), which have no spin, tried 19,890 structures, with the added atoms on the surface, in its bonds and beneath it. From the lowest, 200 more were tried on another learned potential. The lowest structures with other added elements were also tried here, first on a learned potential. The structure shown was missed by this coverage's own search, and made from the lowest with another element in the added one's place. The surface's own atoms could move, but none was added or lost. A structure didn't count if a molecule had come off (but for a hydride that hydrogen bonds hold), if two like added atoms had bonded, if one lay among the held atoms, or if it stood over 6 Å above the starting top. DFT calculated 21 of them and relaxed 16, with PET-MAD-S choosing the optimiser's steps. The lowest in this cell needn't be the real surface's form, nor one that it can reach.", "known_errors": "This kind's check against measurements passed for structures, and missed for energies and levels. In r²SCAN+rVV10, 25 bond lengths of adatoms on metals, Si and Ge were off by a mean 1.3% (0.03 Å), and the commonest site was right in all 30 layers, though for I on Ni(100) the lowest structure was a rebuilt one, and not the measured overlayer. It overbound H, O, Cl and I on metals by a mean 12% of the bond to the free atom (0.41 eV in 14 cases, against a mark of 8%), and by 28% in the four with a halogen. On those 14, rev-vdW-DF2 erred by 12% and RPBE by 5%. They take the lowest calculated coverage, which can be below the measured one. In r²SCAN+rVV10, eight changes of a work function, ionisation energy or electron affinity were off by a mean 38% (0.51 eV, against a mark of 25%), and 11 of 12 measured signs were right. The largest error was 87% (2.6 eV), for O on diamond, where the search found a rebuilt layer that the real surface needn't have. No binding energy was checked on a semiconductor. Against nine measured enthalpies of reactions among main-group gases, the bare electronic energies were off by a mean 2% (0.16 eV) in r²SCAN+rVV10, 8% in RPBE, 5% in rev-vdW-DF2 and 2% in HSE06. Against four of tungsten's fluorides, which also lack spin–orbit coupling, r²SCAN+rVV10 overbound by a mean 7% (0.9 eV). Removal energies haven't been checked against measurements, and aren't etch rates. They can jump by several eV between coverages, with how well the hole heals. Of about 1,600 whose remaining atoms another calculation also reached, a fifth were over 10% lower with the rest in its lowest known form. RPBE's removal energies can be far below the others'. In one test each on Si, TiN and HfO₂, relaxing the slabs in RPBE at its own volume raised them by 1, 5 and 19% (up to 0.65 eV), which closed under a fifth of that difference. A second search, twice as hard and from another seed, ended over 0.05 eV a cell above or below the first in 3 of 78 plain overlayers, and in 33 of 76 rebuilt layers. Those 33 differed by a median 3% of the mean reaction energy (0.04 eV), and four by over 10%. On the same structures and one k-point, VASP differed from our DFT code by a mean 0.7% in both 173 reaction energies (0.01 eV) and 100 removal energies (0.03 eV). Lower structures can still have been missed. A rebuilt layer's shift of levels depends on the structure that its search ended in, which all the methods share. In 76 such layers a second search moved it by a mean 22% (0.24 eV) in r²SCAN+rVV10, and by up to 2 eV, with a change of sign. It moved 78 plain overlayers' shifts by a mean 4%, and seven of those by 0.05 to 0.5 eV.", "lowest_structure_in_r²SCAN+rVV10": "Back bonds broken in the cell: 12. Added atoms that lie beneath a neighbour: 0. Atoms other than H, N, O, S and halogens that lie over 1.2 Å from the starting places that they best match: 5 Si (up to 4.2 Å; 2 lifted by over 1.5 Å, and at most 3.3). Still whole: 0 of the 12 HF.", "reaction_energies_eV (negative is downhill)": [{"reaction": "HF(g) → HF(surface, split or whole)", "mean_from_the_starting_surface": {"r²SCAN+rVV10": -2.3, "RPBE": -1.81, "rev-vdW-DF2": -2.08, "HSE06": -2.13}, "methods_on_its_sign": "they agree", "mean_from_9_to_12_in_the_cell": {"r²SCAN+rVV10": -0.8, "RPBE": -0.44, "rev-vdW-DF2": -0.69, "HSE06": -0.58}}], "taking_off_an_atom": {"about": "The energy to take one atom of the surface into the gas, alone or with ligands from within 5 Å. PET-MAD-S ranked up to 12 unlike atoms that have enough within that reach, mostly with only their own and the nearest others, and DFT relaxed what the easiest of those left behind. That had no further search, so each value is an upper bound on its reaction's energy in this cell. A lone atom was taken from a modified site. Bonds and moves are net changes, since a like atom can drop into the hole. Only these products were tried.", "from_this_surface": [{"leaves_as": "SiF₃(g)", "its_unpaired_electrons_in_r²SCAN+rVV10": 1, "energy_eV": {"r²SCAN+rVV10": 2.89, "RPBE": 2.37, "rev-vdW-DF2": 2.82, "HSE06": 2.71}, "methods_on_the_sign": "they agree", "bonds_cut": {"Si–Si": 1}, "its_ligands": "It had 3 of its 3 ligands already.", "atoms_tried": 12, "largest_move_of_the_rest_Å": 1.05}, {"leaves_as": "SiF₂(g)", "its_unpaired_electrons_in_r²SCAN+rVV10": 0, "energy_eV": {"r²SCAN+rVV10": 1.69, "RPBE": 0.83, "rev-vdW-DF2": 1.31, "HSE06": 1.26}, "methods_on_the_sign": "they agree", "bonds_cut": {"Si–Si": 1, "Si–H": 1}, "net_bonds_gained_by_the_rest": {"Si–H": 1}, "its_ligands": "It had 2 of its 2 ligands already.", "atoms_tried": 12, "largest_move_of_the_rest_Å": 2.02}, {"leaves_as": "SiF₄(g)", "its_unpaired_electrons_in_r²SCAN+rVV10": 0, "energy_eV": {"r²SCAN+rVV10": 1.12, "RPBE": 0.56, "rev-vdW-DF2": 1.08, "HSE06": 0.79}, "methods_on_the_sign": "they agree", "bonds_cut": {"Si–Si": 1, "Si–F": 1}, "net_bonds_gained_by_the_rest": {"Si–Si": 1}, "its_ligands": "It had 3 of its 4 ligands, and took 1 from other atoms.", "atoms_tried": 12, "largest_move_of_the_rest_Å": 2.8}], "from_the_starting_surface": [{"leaves_as": "Si(g)", "its_unpaired_electrons_in_r²SCAN+rVV10": 2, "energy_eV": {"r²SCAN+rVV10": 5.23, "RPBE": 4.85, "rev-vdW-DF2": 5.2, "HSE06": 5.11}, "methods_on_the_sign": "they agree", "bonds_cut": {"Si–Si": 4}, "atoms_tried": 5, "largest_move_of_the_rest_Å": 0.53}]}, "the_modified_layer": {"about": "All in r²SCAN+rVV10, as means over each group. For the surface's own atoms, two numbers are the values before and after the modification. Bonds are judged by distance. A back bond joins two of the starting surface's atoms, other than H and terminal groups, and counts as broken once it's 25% longer or another atom has gone into it. ICOHP (more negative for a stronger covalent bond, and not a bond energy) and the bond order ICOBI come from our DFT code's own, still provisional projection, and compare only between bonds of the same elements. Bader's charges are left out where their basins are in doubt. Löwdin's depend on the projection, and show only trends.", "added_atoms": [{"atoms": "12 F, bonded to 1 Si", "height_over_those_Å": 0.68, "Bader_charge_e": -0.86, "Löwdin_charge_e": -0.47, "F–Si": {"length_Å": 1.584, "ICOHP_eV": -8.62, "ICOBI": 0.68}}, {"atoms": "12 H, bonded to 1 Si", "height_over_those_Å": 1.06, "Bader_charge_e": -0.65, "Löwdin_charge_e": -0.05, "H–Si": {"length_Å": 1.488, "ICOHP_eV": -6.12, "ICOBI": 0.93}}], "lowest_and_highest_added_atom_over_the_starting_top_Å": [-2.87, 3.01], "mean_distance_to_the_nearest_like_added_atom_Å": {"H": 2.81, "F": 2.6}, "the_surface's_atoms": [{"atoms": "1 Si, bonded to 1 F of the added atoms", "rise_Å": 0.05, "Bader_charge_e": [-0.13, 0.82], "change_of_Löwdin_charge_e": 0.64, "back_bonds_an_atom": {"before": 4.0, "kept": 3.0, "broken": 1.0}, "kept_back_bonds": {"to": "Si", "length_Å": [2.398, 2.337], "ICOHP_eV": [-5.02, -5.73], "ICOBI": [0.873, 0.9]}}, {"atoms": "1 Si, bonded to 2 F and 1 H of the added atoms", "rise_Å": 1.3, "Bader_charge_e": [0.13, 2.32], "change_of_Löwdin_charge_e": 1.21, "back_bonds_an_atom": {"before": 4.0, "kept": 1.0, "broken": 3.0}, "kept_back_bonds": {"to": "Si", "length_Å": [2.47, 2.356], "ICOHP_eV": [-4.29, -5.67], "ICOBI": [0.853, 0.882]}}, {"atoms": "2 Si, bonded to 3 F of the added atoms", "rise_Å": 1.09, "Bader_charge_e": [0.13, 2.15], "change_of_Löwdin_charge_e": 1.57, "back_bonds_an_atom": {"before": 4.0, "kept": 1.0, "broken": 3.0}, "kept_back_bonds": {"to": "Si", "length_Å": [2.471, 2.324], "ICOHP_eV": [-4.28, -6.14], "ICOBI": [0.852, 0.872]}}, {"atoms": "1 lifted Si, bonded to 3 F of the added atoms", "rise_Å": 3.34, "Bader_charge_e": [-0.13, null], "change_of_Löwdin_charge_e": 1.65, "back_bonds_an_atom": {"before": 4.0, "kept": 1.0, "broken": 3.0}, "kept_back_bonds": {"to": "Si", "length_Å": [2.403, 2.335], "ICOHP_eV": [-5.29, -6.04], "ICOBI": [0.906, 0.867]}}, {"atoms": "10 Si, bonded to 1 H of the added atoms", "rise_Å": -0.07, "Bader_charge_e": [0.01, 0.7], "change_of_Löwdin_charge_e": 0.16, "back_bonds_an_atom": {"before": 3.8, "kept": 3.0, "broken": 0.8}, "kept_back_bonds": {"to": "Si", "length_Å": [2.376, 2.342], "ICOHP_eV": [-5.23, -5.6], "ICOBI": [0.902, 0.94]}}, {"atoms": "1 lifted Si, bonded to 1 H of the added atoms", "rise_Å": 1.59, "Bader_charge_e": [0.05, 1.02], "change_of_Löwdin_charge_e": -0.02, "back_bonds_an_atom": {"before": 4.0, "kept": 3.0, "broken": 1.0}, "kept_back_bonds": {"to": "Si", "length_Å": [2.387, 2.362], "ICOHP_eV": [-5.37, -5.7], "ICOBI": [0.926, 0.913]}}], "broken_back_bonds_in_the_cell": 12}, "levels_eV": {"about": "The edges are the highest filled and lowest empty levels on the mesh, from the vacuum over the top face. The whole slab's are often states of its untreated back, so the upper half's take only levels with a third or more of their weight above about the starting slab's middle, and can jump by 1 eV or more as a level crosses that share. They are a thin slab's, which may be surface states, and aren't the bulk's ionisation energy or electron affinity.", "edges": {"r²SCAN+rVV10": {"before": {"whole_slab": [-5.07, -4.35], "upper_half": [-5.07, -4.35]}, "after": {"whole_slab": [-6.15, -4.79], "upper_half": [-6.15, -4.79]}}, "HSE06": {"before": {"whole_slab": [-5.21, -4.15], "upper_half": [-5.21, -4.15]}, "after": {"whole_slab": [-6.47, -4.69], "upper_half": [-6.47, -4.69]}}}, "rise_of_the_vacuum_level_over_the_held_atoms'_potential": {"r²SCAN+rVV10": 0.95, "RPBE": 0.96, "rev-vdW-DF2": 1.0, "HSE06": 1.11}}, "other_structures": {"others_that_r²SCAN+rVV10_relaxed_to_within_0.01_to_0.2_eV_a_cell": 0, "some_with_other_sites_or_bonds (which needn't be the next lowest)": [{"r²SCAN+rVV10_energy_above_this_one_eV_a_cell": 0.55, "added_atoms": "12 F bonded to 1 Si; 12 H bonded to 1 Si. Broken bonds of the surface's own: 13. New ones: 1."}]}, "structure": {"about": "Relaxed in r²SCAN+rVV10, in Cartesian Å, and without its 36 deepest atoms.", "cell": [[13.315, 0.0, 0.0], [-6.657, 11.531, 0.0], [0.0, 0.0, 29.0]], "added": ["F 5.09 0.03 14.74", "F 2.76 1.00 14.35", "F 4.90 2.83 13.92", "F -3.45 10.08 13.89", "F 7.24 1.83 13.61", "F 6.09 10.73 13.59", "F -0.04 5.03 13.50", "F -2.55 5.50 13.41", "F 6.23 8.21 13.33", "F 3.97 9.38 13.30", "F -0.89 7.42 13.24", "H 6.80 4.24 13.22", "F -1.10 2.00 12.11", "H 1.30 0.07 12.10", "H 8.94 0.01 12.07", "H 8.87 7.66 12.06", "H 2.20 3.85 12.05", "H 2.23 7.67 12.04", "H 8.93 3.82 12.01", "H 5.46 5.83 12.01", "H -1.64 10.56 11.19", "H -0.16 9.76 10.27", "H -1.69 8.85 10.27", "H -2.20 11.51 8.86"], "others": ["Si -2.82 11.53 13.78", "Si 6.21 2.90 13.03", "Si 5.47 9.50 12.83", "Si -1.15 5.92 12.81", "Si 4.28 0.27 11.51", "Si 5.61 2.14 10.88", "Si 2.03 0.06 10.79", "Si 8.93 0.04 10.58", "Si 8.83 7.65 10.57", "Si 2.21 3.87 10.56", "Si 2.23 7.70 10.55", "Si 8.86 3.83 10.52", "Si 5.50 5.80 10.52", "Si 5.58 9.64 10.51", "Si -1.09 1.96 10.50", "Si -1.12 5.77 10.50", "Si 7.72 1.90 9.81", "Si 4.42 3.86 9.80", "Si -5.49 9.63 9.79", "Si 7.72 5.75 9.79", "Si 11.12 0.04 9.77", "Si 1.22 9.66 9.77", "Si 1.11 5.79 9.76", "Si 1.13 1.96 9.75", "Si 4.43 7.72 9.75", "Si 11.07 3.85 9.74", "Si -2.32 7.62 9.73", "Si 7.75 1.92 7.45", "Si 4.44 3.83 7.44", "Si -5.54 9.62 7.44", "Si 7.76 5.76 7.43", "Si 1.12 9.61 7.42", "Si 1.11 5.77 7.42", "Si 11.10 0.01 7.42", "Si 1.12 1.92 7.41", "Si 4.44 7.69 7.41", "Si -2.23 7.68 7.40", "Si 11.10 3.84 7.40", "Si -2.21 11.52 7.36", "Si 6.66 7.69 6.64", "Si 9.97 1.92 6.64", "Si 6.66 3.84 6.64", "Si 0.00 7.69 6.64", "Si 3.33 5.76 6.64", "Si 0.00 0.00 6.63", "Si 0.00 3.85 6.63", "Si 3.33 1.92 6.63", "Si 0.01 11.53 6.63", "Si 9.98 5.76 6.62", "Si 3.33 9.61 6.62", "Si -3.34 9.60 6.62"]}, "run_times": ["r²SCAN+rVV10 relaxation of the starting surface in our DFT code, with other functionals' single points (87 atoms): 509 s on 16 vCPUs (AMD EPYC).", "r²SCAN+rVV10 relaxations of a gas in our DFT code, with other functionals' single points, 5 runs (1 to 5 atoms): 69 to 1,851 s each on 8 vCPUs (AMD EPYC).", "r²SCAN+rVV10 relaxations with the treatment undone, in our DFT code (87 atoms): 391 s on 16 vCPUs (AMD EPYC 9755).", "r²SCAN+rVV10 relaxations of the surfaces that products leave behind, in our DFT code, with other functionals' single points (86 atoms): 1,273 s on 16 vCPUs (AMD EPYC).", "HSE06 single points in our DFT code, from r²SCAN+rVV10's states, 2 runs (87 to 111 atoms): 68 to 123 s each on one H100.", "basin hopping on the learned potentials PET-MAD-XS and PET-MAD-S (1.6), 2 runs (111 atoms): 2,725 to 4,725 s each on 16 vCPUs (AMD EPYC, Intel Xeon).", "random changes to structures, with no calculation: 9 s on 4 vCPUs (Intel Xeon).", "relaxations with a learned potential, and not DFT, 3 runs (111 atoms): 1 to 12 s each on one shared H100.", "r²SCAN+rVV10 relaxations of a coverage's candidates in our DFT code, with other functionals' single points, 2 runs (111 atoms): 1,046 to 4,533 s each on 16 vCPUs (Intel Xeon).", "r²SCAN+rVV10 relaxations of the surfaces that products leave behind, in our DFT code, with other functionals' single points (107 atoms): 3,410 s on 32 vCPUs (Intel Xeon 6975P-C).", "a look for atoms to remove, on the learned potential PET-MAD-S (1.6): 147 s on 32 vCPUs (AMD EPYC 9755)."]}